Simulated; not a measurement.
{"formula": "Ca2LaPd2", "space_group": "P2_1/m", "property": "electric field gradients and quadrupole couplings", "method": {"name": "r²SCAN", "program": "our DFT code", "known_error": "In our tests on 74 crystals, 83 quadrupole couplings of various elements lay typically 10% from the measured ones, and within 25% four times in five, though small ones can be far off."}, "notes": ["The gradients are for atoms at rest. Vzz is the tensor's principal value of largest size. A coupling is the size of eQVzz/h, for the isotope's tabulated quadrupole moment Q (Stone, IAEA, INDC(NDS)-0833, 2021). A site's number counts its element's sites in the structure's order."], "caution": "Some of these results are doubtful; see the notes after them.", "structure": {"cell": {"a": 5.774, "b": 4.506, "c": 10.972, "beta": 96.1}, "sites": [["Ca", "2e", 0.1132, 0.25, 0.3802], ["Ca", "2e", 0.2445, 0.25, 0.0354], ["La", "2e", 0.3959, 0.25, 0.7107], ["Pd", "2e", 0.6386, 0.25, 0.4722], ["Pd", "2e", 0.7593, 0.25, 0.1455]], "relaxed_in": "r²SCAN", "starting_structure": "a calculated one from the Alexandria database"}, "values": {"sites": {"Ca1": {"Vzz_1e21_V_per_m2": -2.45, "asymmetry": 0.05, "isotope": "43Ca", "quadrupole_coupling_size_MHz": 2.42, "highest_NQR_line_MHz": 0.518}, "Ca2": {"Vzz_1e21_V_per_m2": -1.22, "asymmetry": 0.4, "isotope": "43Ca", "quadrupole_coupling_size_MHz": 1.2, "highest_NQR_line_MHz": 0.253}, "La": {"Vzz_1e21_V_per_m2": 13.0, "asymmetry": 0.23, "Vzz_axis": "at 82° to its shortest bond (to Pd)", "isotope": "139La", "quadrupole_coupling_size_MHz": 64.6, "highest_NQR_line_MHz": 13.8}, "Pd1": {"Vzz_1e21_V_per_m2": 5.58, "asymmetry": 0.16, "isotope": "105Pd", "quadrupole_coupling_size_MHz": 89.0, "highest_NQR_line_MHz": 26.6}, "Pd2": {"Vzz_1e21_V_per_m2": -7.22, "asymmetry": 0.78, "isotope": "105Pd", "quadrupole_coupling_size_MHz": 115, "highest_NQR_line_MHz": 31.6}}}, "ground_state": {"method": "r²SCAN", "program": "our DFT code", "energy_above_hull_meV_per_atom": 65, "magnetic_order": "none"}, "notes_on_the_results": {"notes": ["The gradient at Pd1 and Pd2 is what is left of large parts that cancel. In our repeats of gradients over 0.3 × 10²¹ V/m² that passed our other checks, our DFT code's and VASP's sizes differed by over a quarter at 3 of 36 sites of Pd and 12 of 55 of Pt.", "At Ca1, Ca2, Pd1 and Pd2, a coarser mesh of k-points may change the gradient by up to a quarter, or by 0.04 × 10²¹ V/m² where it is small."]}, "run_times": {"this_property": ["Our DFT code, r²SCAN single point with electric field gradients, 2 runs (10 atoms): 18 s (672 k-points) and 37 s (1,452 k-points) on 16 vCPUs (AMD EPYC)."]}}